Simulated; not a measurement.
{"formula": "K4IrO5", "space_group": "I4", "property": "altermagnetism and spin splitting", "method": {"name": "r²SCAN", "program": "dft", "known_error": "Its classing of a given order agreed with a second analysis for all 137 antiferromagnets in our tests, so it is as sure as the calculated order and structure."}, "notes": ["The values leave out spin–orbit coupling.", "The remaining notes are on the crystal's structure and ground state.", "With spin–orbit coupling a gap in r²SCAN is usually too narrow, so it needn't be nearer the real one than the gap without.", "The magnetic orders were compared without spin–orbit coupling, which is strong on Ir, and can change which is lowest.", "r²SCAN can choose the wrong magnetic order, or give one to a crystal that really has none."], "caution": "The crystal's structure or ground state is in some doubt; see the notes after the results.", "values": {"is_altermagnet": false, "largest_spin_moment_within_a_sphere_μB": 1.02}, "structure": {"cell": {"a": 8.039, "c": 5.383}, "sites": [["K", "8c", 0.098, 0.2991, 0], ["Ir", "2a", 0, 0, 0.456], ["O", "2a", 0, 0, 0.1128], ["O", "8c", 0.0735, 0.225, 0.506]], "relaxed_in": "r²SCAN", "starting_structure": "a calculated one from the Alexandria database"}, "ground_state": {"method": "r²SCAN", "program": "dft", "energy_above_hull_meV_per_atom": 22, "magnetic_order": "antiferromagnetic"}, "notes_on_the_results": {"notes": ["In the calculated order, spins are parallel out to 5.38 Å, and opposed in all of the Ir–Ir pairs at 6.29 Å and in none at 8.04 Å. The real crystal's pattern can be another.", "It isn't an altermagnet, since a translation takes one spin's atoms to the other's, which makes the two spins' bands the same at every k-point. None of the orders that were searched is one.", "The remaining notes are on the crystal's structure and ground state.", "Without a U, the gap in r²SCAN of a compound with moments on an open d shell can be several times too narrow."]}}